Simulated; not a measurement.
{"formula": "Cs3Ag2LaF9", "space_group": "P-3m1", "property": "electric field gradients and quadrupole couplings", "method": {"name": "r²SCAN", "program": "dft", "known_error": "In our tests on 74 crystals, none a known magnet or with a U, 83 quadrupole couplings lay typically 10% from the measured ones, but small ones can be far off, and in four salts with nearly degenerate d orbitals Fe's Mössbauer splittings were mostly 1.6 to 3 times too large."}, "notes": ["The gradients are for atoms at rest. Vzz is the tensor's principal value of largest size. A coupling is the size of eQVzz/h, for the isotope's tabulated quadrupole moment Q (Stone, IAEA, INDC(NDS)-0833, 2021). A site's number counts its element's sites in the structure's order.", "The gradients are those of the magnetic state, whose order, uneven filling of the orbitals or slight distortion can give a site a gradient or an asymmetry that the structure's symmetry forbids. Where it makes a site's atoms differ, the largest is given. An NQR line leaves out the hyperfine field of that order, which would split it.", "The remaining notes are on the crystal's structure and ground state.", "Without a U, r²SCAN can turn an insulating oxide or halide with moments into a metal.", "r²SCAN can give a metal moments that are too large, or that the real one lacks, and can choose the wrong order."], "caution": "Some of these results are doubtful; see the notes after them.", "structure": {"cell": {"a": 6.48, "c": 8.16}, "sites": [["Cs", "1a", 0, 0, 0], ["Cs", "2d", "1/3", "2/3", 0.2968], ["Ag", "2d", "1/3", "2/3", 0.8433], ["La", "1b", 0, 0, 0.5], ["F", "3e", 0.5, 0, 0], ["F", "6i", 0.1658, 0.8342, 0.6684]], "relaxed_in": "r²SCAN", "starting_structure": "a calculated one from the Alexandria database"}, "values": {"sites": {"Cs1": {"Vzz_1e21_V_per_m2": 5.0, "asymmetry": 0.0, "isotope": "133Cs", "quadrupole_coupling_size_MHz": 0.415, "highest_NQR_line_MHz": 0.089}, "Cs2": {"Vzz_1e21_V_per_m2": -1.0, "asymmetry": 0.0, "isotope": "133Cs", "quadrupole_coupling_size_MHz": 0.083, "highest_NQR_line_MHz": 0.018}, "Ag": {"Vzz_1e21_V_per_m2": -0.47, "asymmetry": 0.0}, "La": {"Vzz_1e21_V_per_m2": -4.4, "asymmetry": 0.0, "Vzz_axis": "along c", "isotope": "139La", "quadrupole_coupling_size_MHz": 21.9, "highest_NQR_line_MHz": 4.7}, "F1": {"Vzz_1e21_V_per_m2": 11.7, "asymmetry": 0.01}, "F2": {"Vzz_1e21_V_per_m2": 2.99, "asymmetry": 0.02}}}, "ground_state": {"method": "r²SCAN", "program": "dft", "energy_above_hull_meV_per_atom": 46, "magnetic_order": "ferromagnetic", "kind_of_order_is_decided_in_this_method": false}, "notes_on_the_results": {"notes": ["At Cs1, Cs2, Ag, F1 and F2, a coarser mesh of k-points may change the gradient by up to a quarter, or by 0.04 × 10²¹ V/m² where it is small.", "The remaining notes are on the crystal's structure and ground state.", "The magnetic order is undecided, since the lowest states are too close to rank with confidence.", "The Ag ions lie on a symmetry axis and, by a rough count from the net moment, may have their d level partly filled. Uniform strains that split it led to no clearly lower state, but no run started from a Jahn–Teller distortion that alternates from ion to ion. So r²SCAN could have missed a gap that needs such a distortion, or an order of the orbitals or charges.", "The ground state's Fermi level lies about 0.2 eV below a gap of about 3.4 eV, with 1 hole between them for every 15 atoms."]}, "run_times": {"this_property": ["r²SCAN single point with electric field gradients, 2 runs (15 atoms, spin-polarised): 33 s (384 k-points) and 40 s (800 k-points) on 16 vCPUs (Intel Xeon)."]}}